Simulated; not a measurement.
{"formula": "LaSeF", "space_group": "P4/nmm", "property": "effective masses", "method": {"name": "r²SCAN without spin–orbit coupling or phonons, as the bare bands' conductivity masses, averaged over each edge's carriers at 300 K", "program": "The DFT code and BoltzTraP2 26.3.1", "known_error": "In our tests against HSE06 with spin–orbit coupling, r²SCAN's mean masses were 8% off for the electrons of 12 semiconductors and 13% off for the holes of nine, which were mostly too light."}, "notes": ["A carrier's mass is the harmonic mean over directions.", "The distance to the next band is the least at one k-point, among the states within 0.1 eV of the edge.", "Spin–orbit coupling splits a degenerate valence top, and can make the holes' density-of-states mass lighter.", "The remaining notes are on the crystal's structure and ground state.", "The gap in r²SCAN is typically 20 to 30% too narrow, by our tests."], "caution": "The crystal's structure or ground state is in some doubt; see the notes after the results.", "structure": {"origin_choice": 2, "cell": {"a": 4.157, "c": 7.171}, "sites": [["La", "2c", 0.25, 0.25, 0.2183], ["Se", "2c", 0.25, 0.25, 0.6515], ["F", "2a", 0.75, 0.25, 0]], "relaxed_in": "r²SCAN", "starting_structure": "a calculated one from the Alexandria database"}, "values": {"electron_mass_mₑ": 0.49, "electron_masses_by_direction_mₑ": {"in the ab plane": 0.38, "along c": 1.2}, "electron_density_of_states_mass_mₑ": 0.54, "effective_density_of_conduction_states_at_300_K_per_cm3": 1e+19, "conduction_bottom_at": "Γ", "distance_to_the_next_conduction_band_eV": 0.89, "hole_mass_mₑ": 0.85, "hole_masses_by_direction_mₑ": {"in the ab plane": 0.63, "along c": 2.5}, "hole_density_of_states_mass_mₑ": 2.1, "effective_density_of_valence_states_at_300_K_per_cm3": 7.4e+19, "valence_top_at": "Γ", "distance_to_the_next_valence_band_eV": 0.0}, "ground_state": {"method": "r²SCAN", "program": "dft", "energy_above_hull_meV_per_atom": 8, "magnetic_order": "none"}, "notes_on_the_results": {"notes": ["Two bands meet at the valence top, to within 5 meV.", "The remaining notes are on the crystal's structure and ground state.", "The crystal lies 8 meV per atom above another structure of this formula, one from the Materials Project in space group P6_3/mmc."]}, "run_times": {"this_property": ["r²SCAN single point with band energies, 7 runs (6 atoms, 72 k-points): from 4 s (bands at 1 k-point) to 15 s (bands at 235 k-points) on 4 vCPUs (AMD EPYC), summing to 73 s.", "BoltzTraP2, band interpolation and Boltzmann transport (6 atoms, 4 bands, 630 irreducible k-points): 23 s on 4 vCPUs (AMD EPYC).", "Together these used 6.4 vCPU-minutes."]}}